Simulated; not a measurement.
{"formula": "Ti3Cu4", "space_group": "I4/mmm", "property": "a calculation that gave no result", "of": {"calculation": "magnetocrystalline anisotropy", "settings": {"functional": "r2SCAN", "self-consistent": false}}, "method": {"name": "magnetocrystalline anisotropy, for the crystal as relaxed in r²SCAN", "program": "dft"}, "notes": ["The remaining notes are on the crystal's structure and ground state.", "r²SCAN can give a metal moments that are too large, or that the real one lacks, and can choose the wrong order."], "caution": "The crystal's structure or ground state is in some doubt; see the notes after the results.", "structure": {"cell": {"a": 3.113, "c": 19.793}, "sites": [["Ti", "2a", 0, 0, 0], ["Ti", "4e", 0, 0, 0.293], ["Cu", "4e", 0, 0, 0.1342], ["Cu", "4e", 0, 0, 0.4295]], "relaxed_in": "r²SCAN", "starting_structure": "a measured one from the Crystallography Open Database"}, "ground_state": {"method": "r²SCAN", "program": "dft", "energy_above_hull_meV_per_atom": 0, "magnetic_order": "antiferromagnetic", "kind_of_order_is_decided_in_this_method": false}, "notes_on_the_results": {"notes": ["The anisotropy is not settled, since the spins' response to spin–orbit coupling could not be solved.", "The remaining notes are on the crystal's structure and ground state.", "The magnetic order is undecided, since the lowest states are too close to rank with confidence."]}, "run_times": {"this_calculation": ["r²SCAN single point with force-theorem magnetic anisotropy, stopped by an error (14 atoms, 196 k-points, spin-polarised): 42 s on 16 vCPUs (Intel Xeon)."]}}